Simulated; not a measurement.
{"formula": "Tl3SmSc2Te6", "space_group": "C2/m", "property": "relaxed structure and formation energy", "method": {"name": "r²SCAN+rVV10", "program": "our DFT code"}, "notes": ["A learned potential took the relaxation's first steps, and DFT finished it. No distortion of lower symmetry was looked for, except any that an order of spins or orbitals brings, so the crystal may be unstable against one.", "The values with spin–orbit coupling rest on a further run, with no atom moved. All the others leave it out. In our tests on six compounds, our DFT code and VASP differed by 0.01 eV per atom on average in the coupling's effect on the formation energy.", "The hull is built from a list of measured and predicted phases of these elements, in the same method. Most of those were relaxed by a learned potential and then loosely by DFT, which in a few left the potential's cell as it was.", "A label such as Tl1 counts that element's sites, in the structure's order.", "Our list of phases has no other structure of this formula, so none was compared.", "Sm is calculated as trivalent, with its 4f electrons held in the core, so their moment and levels are left out. Its PAW file is pslibrary's, regenerated with an added f projector that was set by agreement with VASP.", "Holding 4f in the core leaves false steps in formation energy from one lanthanide to the next. The energy above the hull mostly cancels these steps. A frozen 4f shell overstates the lanthanides' contraction. In our r²SCAN tests against measured cells, insulators' volumes were typically 2% too large with Pr or Nd and 1 to 2% too small with Dy to Tm, against 0.5% too large with Y, La or Lu. Sm's empty 4f level may really lie below the conduction band, and narrow the gap.", "Without spin–orbit coupling, a narrow gap in r²SCAN+rVV10 of a compound of Sb, Te, Hg or Tl can be too wide as well as too narrow.", "With spin–orbit coupling a gap in r²SCAN+rVV10 is usually too narrow, so it needn't be nearer the real one than the gap without.", "Its values with spin–orbit coupling are our DFT code's without it, plus the changes that VASP finds in r²SCAN, since our DFT code can't add it with our PAW files that hold 4f electrons in the core."], "caution": "Some of these results are doubtful; see the notes after them.", "structure": {"cell": {"a": 7.477, "b": 12.927, "c": 8.429, "beta": 107.17}, "sites": [["Tl", "2a", 0, 0, 0], ["Tl", "4g", 0, 0.3402, 0], ["Sm", "2d", 0, 0.5, 0.5], ["Sc", "4h", 0, 0.1676, 0.5], ["Te", "4i", 0.2185, 0, 0.7057], ["Te", "8j", 0.2453, 0.3252, 0.7116]], "relaxed_in": "r²SCAN+rVV10", "before_relaxation": {"source": "a calculated one from the Alexandria database", "space_group": "C2/m", "cell": {"a": 7.546, "b": 13.05, "c": 8.525, "beta": 107.17}, "sites": [["Tl", "2a", 0, 0, 0], ["Tl", "4g", 0, 0.3398, 0], ["Sm", "2d", 0, 0.5, 0.5], ["Sc", "4h", 0, 0.1675, 0.5], ["Te", "4i", 0.2177, 0, 0.7042], ["Te", "8j", 0.2449, 0.325, 0.7093]]}}, "values": {"formation_energy_eV_per_atom": -1.129, "energy_above_hull_meV_per_atom": 8, "band_gap_eV": 0.37, "gap_is_direct": false, "least_direct_gap_eV": 0.82, "density_g_per_cm3": 6.91, "volume_Å3_per_atom": 32.43, "magnetic_order_without_4f_moments": "none", "formation_energy_with_spin_orbit_eV_per_atom": -1.093, "band_gap_with_spin_orbit_eV": 0.25, "least_direct_gap_with_spin_orbit_eV": 0.68, "dimensions_of_bonding": 3, "is_polar": false, "nearest_neighbours_Å": {"Sc–Te": 2.95, "Sm–Te": 3.1, "Tl–Te": 3.35}, "neighbours": {"Tl1": "6 Te (2 at 3.35 and 4 at 3.45 Å) [TlTe₆ octahedron, angles 76 to 104°]", "Tl2": "6 Te (2 at 3.37, 2 at 3.43 and 2 at 3.46 Å) [TlTe₆ octahedron, angles 76 to 106°]", "Sm": "6 Te (2 at 3.10 and 4 at 3.12 Å) [SmTe₆ octahedron, angles 86 to 94°]", "Sc": "6 Te (2 at 2.95, 2 at 2.96 and 2 at 2.97 Å) [ScTe₆ octahedron, angles 85 to 93°]", "Te1": "2 Sc at 2.95 Å, 1 Sm at 3.10 Å and 3 Tl (1 at 3.35 and 2 at 3.43 Å)", "Te2": "2 Sc at 2.96 and 2.97 Å, 1 Sm at 3.12 Å and 3 Tl (1 at 3.37, 1 at 3.45 and 1 at 3.46 Å)"}, "lowest_mixture_of_other_formulas": [{"formula": "TlScTe2", "space_group": "R-3m", "share_of_atoms": 0.667, "formation_energy_eV_per_atom": -1.079, "structure_is_from": "the Materials Project"}, {"formula": "TlSmTe2", "space_group": "R-3m", "share_of_atoms": 0.333, "formation_energy_eV_per_atom": -1.253, "structure_is_from": "the Materials Project"}], "energy_above_that_mixture_meV_per_atom": 8}, "notes_on_the_results": {"notes": ["With a gap as narrow as this crystal's, r²SCAN+rVV10 can put the wrong valley lowest, as it does in Ge.", "Through its 6 Te, each Tl shares edges with 6 Tl, 2 Sm and 4 Sc, and corners with 2 Sm and 4 Sc. Through its 6 Te, Sm shares edges with 6 Tl and 6 Sc, and corners with 6 Tl. Through its 6 Te, Sc shares edges with 6 Tl, 3 Sm and 3 Sc, and corners with 6 Tl.", "The formation energy is relative to hcp Tl, rhombohedral Sm, hcp Sc (ferromagnetic in r²SCAN+rVV10, unlike the real metal; the moments lower that metal by about 40 meV per Sc atom) and trigonal Te.", "No moments survive from a start with parallel spins.", "The band gap is indirect, from the zone-boundary point k = (0, 0, 0.5) to the zone-boundary point k = (0, 1, 0.5). The least direct gap lies at the zone-boundary point k = (0, 0, 0.5). Here k is in the reciprocal axes of the conventional cell.", "In VASP's r²SCAN, the gap with spin–orbit coupling is 0.27 eV, against 0.39 eV without it. Its band edges weren't searched for again with spin–orbit coupling, so its gap with that may be too wide."], "on_the_method": {"known_error": "On compounds with a large volume per atom in our tests, it missed measured formation enthalpies by 0.06 eV per atom and volumes by 1.7% on average. Its competing phases and elements may have used any of our builds. Put on one zero, their energies agreed within 0.13 meV per atom in nine of ten, but about one magnetic run in fifty ended in another state."}}, "run_times": {"relaxation_and_ground_state": ["The learned potential PET-OMat, first guess at the structure, which DFT may not use (12 atoms): 8 s on 4 vCPUs (Intel Xeon).", "Our DFT code, r²SCAN+rVV10 single point (12 atoms, 3×3×3 k-mesh, spin-polarised): 44 s on 4 vCPUs (Intel Xeon).", "Our DFT code, r²SCAN+rVV10 single point (12 atoms, 128 k-points): 14 s on 16 vCPUs (Intel Xeon).", "Our DFT code, r²SCAN+rVV10 relaxation, 2 runs (12 atoms): 14 s (48 k-points, 6 steps) and 18 s (100 k-points, 2 steps) on 16 vCPUs (Intel Xeon).", "Our DFT code, r²SCAN+rVV10 single point with band energies, 4 runs (12 atoms, 63 k-points): from 8 s (bands at 10 k-points) to 16 s (bands at 37 k-points) on 16 vCPUs (Intel Xeon), summing to 48 s."]}}